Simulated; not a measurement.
{"formula": "Sc3Pd2Al4", "space_group": "C2/m", "property": "orbital make-up of the electronic states", "method": {"name": "r²SCAN, with Löwdin's projections of the states", "program": "our DFT code", "known_error": "In our tests on 61 crystals, our DFT code and VASP agreed within 0.05 eV on a centre and 1 point on a share nine times in ten, but another choice of orbitals often changes a share by 10 to 60% of itself, and typically moves a centre by 0.1 eV, or by 0.3 for an early metal's d and 0.7 for a metal's p."}, "notes": ["Our DFT code projects the states on free atoms' orbitals, made orthogonal by Löwdin's method, and our own script averages over energy, so counts and shares are approximate.", "A shell's centre is the mean energy of the middle 80% of its filled states, over all its element's atoms, and its marks are the means around their 10% and 90% points. Its count includes its share of the bonds, so a formally empty shell has one too.", "Energies are from the Fermi level, and states are counted down to −12 eV, or −17 for Sc 3d and Al 3p. A shell may have gaps between its marks, so its centre is a mean and needn't be a level. Weight in a distant band can pull a mark far out, and the centre too.", "Densities of states are of both spins, and are converged to about 5%, except beside narrow peaks and in dips. Those at the Fermi level are averaged over about 0.1 eV, so beside a steep edge they take in its tail.", "The rest of the states lies in shells that aren't named, such as most elements' outer s, or in no orbital, as between the atoms. Most metals' empty p shells aren't projected on, so their neighbours' counts and shares take in part of that weight.", "The d shell of Sc is wide enough to take in part of the neighbours' states, so its weight in the filled states and at the Fermi level can be too high."], "structure": {"cell": {"a": 9.815, "b": 4.453, "c": 8.347, "beta": 119.02}, "sites": [["Sc", "2a", 0, 0, 0], ["Sc", "4i", 0.3424, 0, 0.3252], ["Pd", "4i", 0.3889, 0, 0.7229], ["Al", "4i", 0.0907, 0, 0.4166], ["Al", "4i", 0.3022, 0, 0.9616]], "relaxed_in": "r²SCAN", "starting_structure": "a calculated one from the Alexandria database"}, "values": {"filled_shells": {"Sc 3d": {"electrons_per_atom": 1.8, "centre_eV": -1.9, "lower_mark_eV": -5.1, "upper_mark_eV": -0.3}, "Pd 4d": {"electrons_per_atom": 9.2, "centre_eV": -3.77, "lower_mark_eV": -4.8, "upper_mark_eV": -2.5}, "Al 3p": {"electrons_per_atom": 2.4, "centre_eV": -2.68, "lower_mark_eV": -5.9, "upper_mark_eV": -0.5}}, "states_at_the_fermi_level_per_eV_per_atom": 0.42, "mean_states_per_eV_per_atom_in_ranges_from_the_fermi_level": {"−1.5 to 0 eV": 0.56, "−0.3 to 0 eV": 0.46, "0 to 0.3 eV": 0.48, "0 to 1.5 eV": 0.54}, "shares_at_the_fermi_level_percent": {"Sc 3d": 55, "Al 3p": 28, "Pd 4d": 7, "the rest": 10}, "states_at_the_fermi_level_per_eV_per_atom_of_its_element": {"Sc 3d": 0.69, "Pd 4d": 0.14, "Al 3p": 0.27}}, "ground_state": {"method": "r²SCAN", "program": "our DFT code", "energy_above_hull_meV_per_atom": 69, "magnetic_order": "none"}, "notes_on_the_results": {"notes": ["Within 1.5 eV of the Fermi level the density of states, per eV and atom and averaged over about 0.1 eV, is highest (0.73) at +0.50 eV. Within 1.5 eV of the Fermi level it is lowest (0.41) at +1.20 eV."]}, "run_times": {"this_property": ["Our DFT code, r²SCAN single point with density of states (9 atoms, 9×9×9 k-mesh, 17×17×17 k-mesh for the density of states): 53 s on 16 vCPUs (AMD EPYC)."]}}